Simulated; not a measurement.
{"formula": "BaCN2", "space_group": "R-3m", "property": "lattice thermal conductivity", "of": {"temperature_K": 600}, "method": {"name": "the phonons' Boltzmann equation with three-phonon, four-phonon and isotope scattering, and wave-like tunnelling between branches, on forces from r²SCAN", "program": "The DFT code, phono3py 4.13 and FourPhonon 1.3, with our own scripts for the force constants", "known_error": "In our tests near 300 K, some in PBEsol, crystals that were too anharmonic for this method or had imaginary modes came out at 0.3 to 4 times the measured value."}, "notes": ["The crystal is taken as perfectly ordered, and any mixing of its elements on one kind of site, as in a solid solution, would usually lower the conductivity, and greatly if their masses differ widely.", "Wavevectors q are in the reciprocal axes of the conventional cell.", "The remaining notes are on the crystal's structure and ground state.", "The gap in r²SCAN is typically 20 to 30% too narrow, by our tests."], "caution": "Some of these results are doubtful; see the notes after them.", "structure": {"cell": {"a": 4.304, "c": 15.31}, "sites": [["Ba", "3a", 0, 0, 0], ["C", "3b", 0, 0, 0.5], ["N", "6c", 0, 0, 0.4195]], "relaxed_in": "r²SCAN", "starting_structure": "a calculated one from the Materials Project"}, "values": {"conductivity_W_per_m_K": null}, "ground_state": {"method": "r²SCAN", "program": "dft", "energy_above_hull_meV_per_atom": 10, "magnetic_order": "none"}, "notes_on_the_results": {"notes": ["The conductivity isn't settled, since the calculation gives its phonons a mean width of 44.1% of their frequencies, counting none as over 100%, which is too wide for the method, whose limit is 8%. That width may be the method's error, since the crystal has stiff bonds, with phonons up to 2144 cm⁻¹, and where such bonds swing, as in a molecular ion, this method can overstate four-phonon scattering. Without four-phonon scattering, whose calculated rates are unsure once they are so high, the mean width would be 3.1%. The fitted force constants give no imaginary phonon.", "The solution itself came to 1.59 W/(m K), as a mean over directions. That and the figures below may be far off, and count as no values. In our tests, crystals that were too anharmonic mostly came out at 0.4 to 0.9 times their measured conductivities, but CuI at 4 times. The force constants were fitted to the forces in 108 randomly displaced supercells, with Born charges found by perturbation theory with r²SCAN.", "By direction, the solution came to 0.61 W/(m K) in the plane of a and b, and 3.55 along c.", "The heat capacity is 1.72 MJ/(m³ K). In displacements as large as classical thermal motion's, the cubic forces are 25% of the harmonic ones. The strongest bonds set that figure, which says little of a loosely held atom. Over all the modes, most of which carry little heat, the phonons' widths are on average 44.1% of their frequencies, and would be 3.1% without four-phonon scattering. Four-phonon collisions make 64% of the scattering of those that carry the heat.", "Half of the heat is carried by phonons below 71 cm⁻¹, and nine tenths below 125, in a spectrum that reaches 2144 and whose widest gap runs from 1293 to 1997. Half is carried by free paths of over 1.4 nm, in modes that hold 5.1% of the heat capacity. Half is carried by phonons that are faster than 2.3 km/s, and half by those that live longer than 0.59 ps. These medians follow whichever modes still carry the heat, so more scattering can raise them. Those figures are of the mean over directions. In the worst one, half of the heat is carried by modes that hold 2.5% of the heat capacity, and the carriers' velocities have a median component that way of 1.9 km/s, and their lifetimes a median of 0.61 ps. In the best, those are 1.9%, 2.0 km/s and 0.53 ps.", "By frequency, in steps of 20 cm⁻¹ from zero, the shares of the heat are 4, 15, 22, 15, 14, 16, 7, 0 and 2%, with 4% above 180. By branch, counted from the lowest at each wavevector, the first 6 carry 17, 33, 43, 1, 1 and 1%, and the other 6 together 4%.", "These are the 8 modes with the largest shares of the heat on this mesh of 3,375 wavevectors, each with its number of equivalent wavevectors, its frequency, speed and lifetime, and their joint share: branch 3 at q = (1/15, 0, 0), ×6, 26 cm⁻¹, 4.4 km/s, 2.5 ps, 2.5%; branch 3 at q = (0, 0, 1/5), ×2, 22 cm⁻¹, 5.0 km/s, 4.5 ps, 1.4%; branch 2 at q = (1/15, 0, 0), ×6, 13 cm⁻¹, 2.1 km/s, 5.2 ps, 1.2%; branch 3 at q = (1/15, 0, 1/5), ×6, 29 cm⁻¹, 3.9 km/s, 1.8 ps, 1.2%; branch 3 at q = (1/15, 1/15, 1/5), ×12, 46 cm⁻¹, 4.1 km/s, 0.82 ps, 0.9%; branch 3 at q = (1/15, 1/15, 0), ×6, 45 cm⁻¹, 4.2 km/s, 1.3 ps, 0.9%; branch 3 at q = (0, 1/15, 1/5), ×6, 30 cm⁻¹, 4.0 km/s, 1.1 ps, 0.7%; branch 3 at q = (2/15, 0, 1/5), ×6, 53 cm⁻¹, 4.2 km/s, 1.1 ps, 0.6%. The modes nearest Γ also stand for the longer waves that the mesh misses, so their shares, and those of the lowest frequencies, depend on the mesh. The four-phonon rates are sampled at random, so the lifetime and share of a mode that is scattered mostly that way can be far off.", "It would be the same with one isotope of each element, and the same by relaxation times, which treat every collision as resisting the flow. Tunnelling between modes gives 78% of it, or 1.2 W/(m K), which is left out of the shares of the heat above. In grains of 100 nm, whose walls scatter every phonon, it is 1.58 W/(m K), or 99% as much. That includes 1.2 W/(m K) of tunnelling, which was calculated again with the walls' scattering added to the modes' widths. Of the heat in those grains, tunnelling aside, half is carried below 73 cm⁻¹ and nine tenths below 126, and the lowest three branches carry 93%. With tunnelling, the conductivity within such a grain is 0.60 W/(m K) along a, 0.60 along b and 3.54 along c. Tunnelling isn't calculated again for the mean value with one isotope of each element, but is held at 1.2 W/(m K). No value is given without four-phonon scattering, since it came out over three times as high or unphysical, as can happen where a mode has almost no three-phonon decay on the mesh.", "By the fitted force constants, the lowest optical mode at Γ is 159 cm⁻¹, moving the atoms mostly along c, with 56% of its kinetic energy on N, 23% on Ba and 22% on C; and the lowest mode of the waves that double the cell, at q = (0, 0, 3/2), is 14 cm⁻¹, moving the atoms mostly perpendicular to c, with 80% of its kinetic energy on Ba and 20% on N. Under 40 cm⁻¹ the fit can be off by tens of cm⁻¹, and can hide a weak instability. A mode can be low because its atoms are heavy, so these shares needn't show which atom is held most loosely.", "At 600 K its phonons are strongly damped. Heat then also shifts their frequencies, which is left out, and can change the value by a third or more. The widths and the four-phonon share may be too high, and the conductivity too low, since the crystal has stiff bonds, with phonons up to 2144 cm⁻¹, and where such bonds swing, as in a molecular ion, this method can overstate four-phonon scattering.", "Its harmonic spectrum, by frozen waves, leaves it unsettled whether any mode is imaginary. The lowest came out at 7i cm⁻¹ at q = (0, 0, 3/2).", "The remaining notes are on the crystal's structure and ground state.", "The crystal lies 10 meV per atom above another structure of this formula, one from our own calculations in space group I4/mcm."]}, "run_times": {"this_property": ["Drawing of randomly displaced supercells: 1 s on 4 vCPUs (Intel Xeon).", "r²SCAN single point, 110 runs: from 6 s (16 atoms, 2×2×2 k-mesh) to 21 s (32 atoms, 2×2×2 k-mesh) on 4 vCPUs (AMD EPYC), summing to 22 min.", "r²SCAN single point, 2 runs (32 atoms, 16 k-points): 8 to 10 s each on 16 vCPUs (AMD EPYC).", "r²SCAN DFPT permittivity and Born charges with their ground state (4 atoms, 128 k-points, further k-points of its own for the field's response): 12 s on 4 vCPUs (AMD EPYC).", "phono3py and FourPhonon, phonon Boltzmann transport with three-phonon scattering and randomly sampled four-phonon processes, after a fit of force constants to given forces (4 atoms, 3,375 three-phonon q-points): 3.4 min on 16 vCPUs (AMD EPYC).", "Together these used 2.5 vCPU-hours."]}}